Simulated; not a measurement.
{"formula": "ZnAlSbTe", "space_group": "R3m", "property": "point defect", "of": {"defect": "Si on Al's site"}, "method": {"name": "r²SCAN+rVV10 supercell at one k-point, searched from several starting structures in PBEsol, corrected for its size, and set against HSE06's band edges", "program": "VASP 6.6.1, with our DFT code for the band edges and the permittivity, and pydefect 0.10.1 for the correction", "known_error": "Twenty donors' levels were 0.15 eV from measured ones on average, but the seven deeper than 0.1 eV were 0.4 off and the worst 1.4; formation energies were 0.5 eV off for Schottky and Frenkel pairs, nearly all in halides, and a like calculation of neutral oxygen vacancies was 0.8 eV off."}, "notes": ["Charges from +1 to −3 were calculated, in a supercell of 48 atoms whose images lie 11.5 Å apart. There, at one mean-value k-point, away from Γ, VASP relaxed 21 defect structures with PBEsol, and then, with r²SCAN+rVV10, the best at each charge that the defect held. A relaxation stops, often at its first step in the second functional, once it is predicted to gain under 4 meV more in the first or 8 meV in the second, and that gain is counted. One that runs out of steps may have up to 50 meV left. The size correction (after Kumagai and Oba) uses a static permittivity of 11.0 to 11.2 by axis.", "The remaining notes are on the crystal's structure and ground state.", "The gap in r²SCAN+rVV10 is typically 20 to 30% too narrow, by our tests.", "With spin–orbit coupling a gap in r²SCAN+rVV10 is usually too narrow, so it needn't be nearer the real one than the gap without."], "caution": "Some of these results are doubtful; see the notes after them.", "values": {"host_band_gap_eV": 2.05, "stable_charges": [1, 0, -1], "transition_levels": [{"charges": "+1/0", "above_valence_band_eV": 1.57, "below_conduction_band_eV": 0.47}, {"charges": "0/-1", "above_valence_band_eV": 1.58, "below_conduction_band_eV": 0.47}], "formation_energy_with_fermi_level_at_valence_band_top_eV": {"+1": 0.03, "0": 1.61, "-1": 3.18, "-2": 5.91}, "formation_energy_with_fermi_level_in_mid_gap_eV": 1.06, "growth_for_these_energies": {"favours_the_defect": "most", "chemical_potentials_from_elements_at_0_K_eV": {"Si": 0.0, "Al": -0.47}, "in_equilibrium_with": ["the phases into which the crystal would decompose, in its place", "elemental Sb", "elemental Si", "solid AlSb from the Materials Project"]}, "unpaired_electrons": {"+1": 0, "0": 1, "-1": 0}, "capture_of_a_carrier": {"charge_before": 0, "captures": "hole", "zero_phonon_line_eV": 1.57, "relaxation_energy_eV": 0.21, "mean_phonon_energy_meV": 18, "huang_rhys_factor": 11.5, "classical_barrier_to_nonradiative_capture_eV": 2.2, "emission_peak_if_radiative_eV": 1.36, "emission_width_at_300_K_eV": 0.25}}, "structure": {"cell": {"a": 4.33, "c": 21.197}, "sites": [["Zn", "3a", 0, 0, 0], ["Al", "3a", 0, 0, 0.4969], ["Sb", "3a", 0, 0, 0.1229], ["Te", "3a", 0, 0, 0.6225]], "relaxed_in": "r²SCAN+rVV10", "starting_structure": "a calculated one from the Alexandria database"}, "ground_state": {"method": "r²SCAN+rVV10", "program": "our DFT code", "energy_above_hull_meV_per_atom": 9, "magnetic_order": "none"}, "notes_on_the_results": {"notes": ["Aligned by the mean electrostatic potential, HSE06's valence-band top lies 0.22 eV below r²SCAN+rVV10's, and its conduction-band bottom 0.21 eV above r²SCAN+rVV10's, whose gap is 1.62 eV with the supercell's settings. These values leave out spin–orbit coupling, which narrows the ground state's gap by 0.22 eV. Unless it is said below, a deep level stays put while those edges move, so its depth changes by that edge's shift.", "At a charge of +1, it has 3 Sb at 2.61 Å and 1 Te at 2.60 Å, where Al had 3 Sb at 2.64 Å and 1 Te at 2.66 Å. At a charge of 0, with one unpaired electron and 66% of the atoms' spin on one Si, one Te and one Sb, it has 3 Sb at 2.65 Å and 1 Te at 2.72 Å, where Al had 3 Sb at 2.64 Å and 1 Te at 2.66 Å. At a charge of −1, it has 3 Sb at 2.63 Å and 3 Zn at 3.08 to 3.14 Å, where Al had 3 Sb at 2.64 Å and 1 Te at 2.66 Å (of which 1 Te is now 4.11 Å away), and lies 1.6 Å off the site.", "These energies put the crystal 9 meV per atom above its competing phases of other formulas, which is within the functional's error, so it is taken as level with them, which narrows the chemical potentials' range or fixes them.", "At a charge of 0 the defect can capture a hole from the valence-band top, which frees 1.57 eV. The atoms then move, by 3.3 amu^½ Å in mass-weighted distance, and give 0.21 eV to phonons, so the emission peaks at 1.36 eV. Of that relaxation, 0.04 eV is the correction for the cell's size, mostly for the ions' polarisation beyond it. The motion and its forces are only those within the cell. By the forces that set off that motion, the phonons' mean energy is 18 meV, and so the Huang–Rhys factor is 11. That makes the band 0.15 eV wide at half its height in the cold, and 0.25 eV at 300 K. The two states' parabolas cross 2.2 eV up, which is the classical barrier to capture without light. Any error in HSE06's gap passes into these energies. Stiff modes rule the phonons' mean energy, so the Huang–Rhys factor is a lower bound. In our tests in GaN, this method's emission peaks were 0.15 to 0.9 eV too low.", "These numbers aren't settled, and are only for information. With the Fermi level at the valence-band top, the formation energy came out at 8.76 eV at a charge of −3.", "At a charge of −2, where it isn't stable, the last carriers may be the band's own, which only so small a cell holds near the defect. The charge 0 is stable by only 0.01 eV, which is within this method's error, so it may not be stable at all. Only the nearest neighbours are listed, so longer bonds may be left out."]}, "run_times": {"this_property": ["Our DFT code, r²SCAN single point, 2 runs (4 atoms): 4 s (108 k-points) and 7 s (392 k-points) on 4 vCPUs (Intel Xeon 6975P-C).", "Our DFT code, r²SCAN single point with band energies, 3 runs (4 atoms): from 6 s (196 k-points, bands at 4 k-points) to 7 s (108 k-points, bands at 9 k-points) on 4 vCPUs, summing to 20 s.", "Our DFT code, HSE06 single point (4 atoms, 108 k-points): 27 s on 16 vCPUs (AMD EPYC).", "Our DFT code, r²SCAN DFPT Γ-point phonons, permittivity and Born charges with their ground state (4 atoms, 196 k-points, further k-points of its own for the field's response): 30 s on 16 vCPUs (AMD EPYC).", "pydefect, finite-size charge corrections, 30 runs: 2 to 3 s each on 4 vCPUs, summing to 67 s.", "Its runs, timed or not, include those on the perfect crystal, and any on an element, but not those behind its hull of competing phases."]}}